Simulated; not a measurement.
{"formula": "Nb3Pd2Cu", "space_group": "P4/mmm", "property": "plasma frequency and Fermi velocity", "method": {"name": "r²SCAN", "program": "The DFT code and BoltzTraP2 26.3.1", "known_error": "In our tests on 28 metals, its plasma frequencies missed the measured ones by 13% in the median and were mostly too high, most of all in the magnets Fe and FeSn, at 1.7 and 2.6 times the measured."}, "notes": ["BoltzTraP2 interpolated the bands from 507 irreducible k-points. The sums over the Fermi surface are at 300 K, without spin–orbit coupling. The plasma frequency is Drude's, unscreened. All electrons are taken to have one mean free path λ, which isn't calculated. Correlations that make electrons heavier are left out."], "structure": {"cell": {"a": 2.782, "c": 12.133}, "sites": [["Nb", "1a", 0, 0, 0], ["Nb", "2g", 0, 0, 0.3415], ["Pd", "2h", 0.5, 0.5, 0.1695], ["Cu", "1d", 0.5, 0.5, 0.5]], "relaxed_in": "r²SCAN", "starting_structure": "a calculated one from the Alexandria database"}, "values": {"plasma_frequency_eV": 5.88, "rms_fermi_velocity_1e5_m_per_s": 5.73, "resistivity_times_mean_free_path_1e-16_ohm_m2": 8.71, "lowest_plasma_frequency_eV": 4.95, "highest_plasma_frequency_eV": 6.29, "resistivity_times_mean_free_path_along_best_axis_1e-16_ohm_m2": 7.51, "resistivity_times_mean_free_path_along_worst_axis_1e-16_ohm_m2": 12.8}, "ground_state": {"method": "r²SCAN", "program": "dft", "energy_above_hull_meV_per_atom": 62, "magnetic_order": "none"}, "notes_on_the_results": {"notes": ["The plasma frequency is 6.29 eV in the ab plane and 4.95 along c, with a root mean square of 5.88. On their own k-mesh, these sums have 0.63 states per eV and atom at the Fermi level.", "The resistivity times λ is 7.51 × 10⁻¹⁶ Ω m² in the ab plane and 12.8 along c, with a harmonic mean of 8.71."]}, "run_times": {"this_property": ["r²SCAN single point with band energies, 4 runs (6 atoms, 484 k-points): from 13 s (bands at 98 k-points) to 26 s (bands at 320 k-points) on 4 vCPUs (AMD EPYC), summing to 74 s.", "r²SCAN single point with band energies (6 atoms, 484 k-points, bands at 507 k-points): 9 s on 16 vCPUs (AMD EPYC).", "BoltzTraP2, band interpolation and Boltzmann transport, 3 runs (6 atoms): from 8 s (7 bands, 98 irreducible k-points) to 11 s (8 bands, 220 irreducible k-points) on 4 vCPUs (AMD EPYC), summing to 28 s.", "Together these used 9.2 vCPU-minutes."]}}